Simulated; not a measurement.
{"formula": "Ca2Ni3AlP4", "space_group": "P-4m2", "property": "electric field gradients and quadrupole couplings", "method": {"name": "r²SCAN", "program": "our DFT code", "known_error": "In our tests on 74 crystals, 83 quadrupole couplings of various elements lay typically 10% from the measured ones, and within 25% four times in five, though small ones can be far off."}, "notes": ["The gradients are for atoms at rest. Vzz is the tensor's principal value of largest size. A coupling is the size of eQVzz/h, for the isotope's tabulated quadrupole moment Q (Stone, IAEA, INDC(NDS)-0833, 2021). A site's number counts its element's sites in the structure's order."], "caution": "Some of these results are doubtful; see the notes after them.", "values": {"sites": {"Ca": {"Vzz_1e21_V_per_m2": 0.85, "asymmetry": 0.36, "isotope": "43Ca", "quadrupole_coupling_size_MHz": 0.836, "highest_NQR_line_MHz": 0.177}, "Ni1": {"Vzz_1e21_V_per_m2": -0.8, "asymmetry": 0.0, "isotope": "61Ni", "quadrupole_coupling_size_MHz": 3.14, "highest_NQR_line_MHz": 1.57}, "Ni2": {"Vzz_1e21_V_per_m2": -1.9, "asymmetry": 0.38, "isotope": "61Ni", "quadrupole_coupling_size_MHz": 7.45, "highest_NQR_line_MHz": 3.81}, "Al": {"Vzz_1e21_V_per_m2": -0.32, "asymmetry": 0.0, "Vzz_axis": "along c", "isotope": "27Al", "quadrupole_coupling_size_MHz": 1.12, "highest_NQR_line_MHz": 0.337}, "P1": {"Vzz_1e21_V_per_m2": -6.68, "asymmetry": 0.0}, "P2": {"Vzz_1e21_V_per_m2": -6.98, "asymmetry": 0.0}, "P3": {"Vzz_1e21_V_per_m2": -0.83, "asymmetry": 0.89}}}, "structure": {"cell": {"a": 3.948, "c": 9.62}, "sites": [["Ca", "2g", 0, 0.5, 0.2662], ["Ni", "1a", 0, 0, 0], ["Ni", "2g", 0, 0.5, 0.6135], ["Al", "1b", 0.5, 0.5, 0], ["P", "1c", 0.5, 0.5, 0.5], ["P", "1d", 0, 0, 0.5], ["P", "2g", 0, 0.5, 0.8539]], "relaxed_in": "r²SCAN", "starting_structure": "a calculated one from the Alexandria database"}, "ground_state": {"method": "r²SCAN", "program": "our DFT code", "energy_above_hull_meV_per_atom": 104, "magnetic_order": "none"}, "notes_on_the_results": {"notes": ["By Löwdin's projections, Al's p orbital along the axis of Vzz holds 0.70 electrons, and the two across it 0.71 each on average. These counts move charge from anions to cations, so they compare only between sites with like neighbours, and to about 0.03 electron. In our tests an imbalance of under 0.2 electron followed the gradient poorly.", "The gradient at Ni1 and Ni2 is less sure than the known error says. In our repeats of gradients over 0.3 × 10²¹ V/m² that passed our other checks, our DFT code's and VASP's sizes differed by over a quarter at 17 of 48 sites of Ni and 12 of 44 of Ir, against 4% of all others.", "At Ca, Ni1, Ni2, P1, P2 and P3, a coarser mesh of k-points may change the gradient by up to a quarter, or by 0.04 × 10²¹ V/m² where it is small.", "Where the asymmetry is near 1, Vzz's sign and axis say little."]}, "run_times": {"this_property": ["Our DFT code, r²SCAN single point with electric field gradients (10 atoms, 2,700 k-points): 31 s on 16 vCPUs (Intel Xeon).", "Our DFT code, r²SCAN single point with electric field gradients (10 atoms, 1,280 k-points): 43 s on 4 vCPUs (Intel Xeon).", "Our DFT code, r²SCAN single point (10 atoms, 588 k-points): 33 s on 4 vCPUs (Intel Xeon).", "Together these used 13 vCPU-minutes."]}}